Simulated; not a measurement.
{"conductor": "Ru (hcp)", "grain_boundary": "asymmetric 64° boundary (8 -9 1 12)/(3 2 -5 -18)", "guest": "O", "series": ["One O atom in each repeat of the asymmetric 64° boundary (8 -9 1 12)/(3 2 -5 -18) of Ru (hcp)"], "method_of_the_energies": "Plane-wave PAW DFT in our DFT code, at 0 K, without vibrations or spin–orbit coupling. The periodic cell has 288 atoms, and two boundaries about 16 Å apart, which an inversion makes alike. r²SCAN relaxed its atoms (to 0.015 eV/Å, on a coarser mesh, and without the program's test for saddles) and its third vector. The energies are single points on a mesh of 16 k-points in the whole zone, in a single layer along the normal, with a Gaussian smearing of 0.15 eV extrapolated to none, and with the search for lower electronic states on. Those in PBEsol and RPBE are on r²SCAN's structures, scaled evenly to each method's own bulk volume. The plane waves fade out smoothly around 540 eV in r²SCAN, 510 eV in PBEsol and 510 eV in RPBE. The segregation energy is the cost of moving the guest to the boundary from the perfect crystal, so a negative one favours the boundary. In the perfect crystal the guest has the lowest of 3 forms that r²SCAN relaxed, in holes that a learned potential proposed or in an atom's place. That cell is fixed, and has 144 sites and 66 k-points. Any of the host's atoms that are gained or lost count at the bulk's energy. The clean boundary has the same cutoffs and k-points.", "method_of_the_resistance": "Landauer transmission at zero bias between two semi-infinite perfect crystals, from plane-wave PAW DFT in our DFT code, in r²SCAN, PBEsol and LAK (the meta-GGA of Lebeda, Aschebrock and Kümmel), all on one structure. The junction's potential comes from a slab of 420 atoms, with about 15 Å or more of each crystal, k-points that span 38 Å or more, a Gaussian smearing of 0.1 eV and no search for lower electronic states. Each crystal's potential comes from a bulk run of its own. The plane waves fade out smoothly around 540 eV in r²SCAN, 510 eV in PBEsol and 570 eV in LAK. The conductance per area, G, is averaged over the electrons' energies at 300 K, with the atoms at rest, and is summed over 42 inequivalent k-points in r²SCAN, on a fixed mesh of 10×8. With G₁ and G₂ the perfect crystals' ballistic conductances, the specific resistance is 1/G − (1/G₁ + 1/G₂)/2, a formula that takes the arriving electrons' directions to be randomised. 1 fΩ m² is 10⁻¹⁵ Ω m². The junction is one boundary of the periodic cell, cut midway to the next on each side, and not relaxed again. The program's second, refined self-consistent run was left out.", "structure_found_by": "The clean boundary is the lowest that r²SCAN relaxed after a search on learned potentials. The learned potential PET-MAD relaxed one O atom in each of 186 of the boundary's holes, which gave 159 unlike sites that lie within 4 Å of its plane and beside a disturbed atom. This series takes that potential's three lowest, and others spread evenly over its ranks. This one was number 151 from the lowest, and r²SCAN relaxed it, with no annealing. The guests repeat with the cell.", "tests": "For three lone O and C atoms at such boundaries in Ru and Cu, finer meshes at the boundary changed the segregation energy by at most 0.025 eV (2.5%). A finer sum over k-points, with 15 Å of each crystal in place of 11, changed the added resistance by at most 3% of itself. Thicker grains weren't tested with a guest. Without one, grains about 1.7 times as thick changed the resistance by 7% in MoSi2, by 4% in Cu and by under 2% in seven other conductors. On 15 ordered grain boundaries in 11 conductors, 25 Å of each crystal in the slab changed the resistance by at most 0.5%. As a second code, SIESTA with TBtrans repeated 21 of our smaller general boundaries and faults in PBEsol, on the same structures and by the same formula. Of those, 9 had guests, and all were drawn at random. Our DFT code's whole resistance differed from SIESTA's by a median 0.9%, and by at most 19%.", "lab_check": "We found no usable measurement of what a known amount of an impurity adds to a boundary's resistance. On elemental metals' clean boundaries this method missed its lab check, as in earlier studies, since real polycrystals resisted up to several times as much. These energies haven't been compared with measurements.", "geometry": {"chosen": "At random, from the boundaries with unlike planes on the two sides that fit a small periodic cell, are turned by over 15° and lie over 10° from a symmetric one. It stands for a general boundary, but isn't a draw from a real film's.", "lower grain": {"plane": "(8 -9 1 12)", "along_x": "[-2 -5 7 -3]"}, "upper grain": {"plane": "(3 2 -5 -18)", "along_x": "[-5 -2 7 -3]"}, "disorientation_deg": 64, "that_smallest_equivalent_rotation's_axis_from_the_boundary's_normal_deg": 71, "largest_strain_of_either_grain_in_the_plane_percent": 0.09, "r²SCAN_lattice_constants_A": [2.704, 2.704, 4.262]}, "guests_per_nm2": 0.8, "segregation_energy_eV": {"r²SCAN": 0.32, "PBEsol": 0.29, "RPBE": 0.35}, "resistance": {"r²SCAN": {"specific_resistance_fOhm_m2": 0.756, "conductance_per_fOhm_m2": 0.7489, "perfect_crystal's_ballistic_conductance_per_fOhm_m2": {"lower grain": 1.69, "upper grain": 1.76}, "percent_of_channels_reflected": {"lower grain": 55.7, "upper grain": 57.5}, "percent_that_must_reflect_for_want_of_a_channel_at_the_same_wavevector_of_this_cell": {"lower grain": 2.0, "upper grain": 6.0}, "change_in_the_resistance_on_every_other_k_point_percent": 0.2}, "PBEsol": {"specific_resistance_fOhm_m2": 0.755, "conductance_per_fOhm_m2": 0.7476, "perfect_crystal's_ballistic_conductance_per_fOhm_m2": {"lower grain": 1.68, "upper grain": 1.75}, "percent_of_channels_reflected": {"lower grain": 55.6, "upper grain": 57.3}, "percent_that_must_reflect_for_want_of_a_channel_at_the_same_wavevector_of_this_cell": {"lower grain": 2.0, "upper grain": 6.0}, "change_in_the_resistance_on_every_other_k_point_percent": 0.4}, "LAK": {"specific_resistance_fOhm_m2": 0.764, "conductance_per_fOhm_m2": 0.7453, "perfect_crystal's_ballistic_conductance_per_fOhm_m2": {"lower grain": 1.7, "upper grain": 1.77}, "percent_of_channels_reflected": {"lower grain": 56.1, "upper grain": 57.9}, "percent_that_must_reflect_for_want_of_a_channel_at_the_same_wavevector_of_this_cell": {"lower grain": 2.0, "upper grain": 6.0}, "change_in_the_resistance_on_every_other_k_point_percent": 0.0}}, "its_range_across_methods_as_percent_of_their_mean": 1.2, "resistivity_that_one_such_boundary_across_a_line_every_10_nm_would_add_uOhm_cm": {"r²SCAN": 7.56, "PBEsol": 7.55, "LAK": 7.64}, "the_clean_boundary": {"r²SCAN_energy_J_m2": 2.11, "specific_resistance_fOhm_m2": {"r²SCAN": 0.692, "PBEsol": 0.692, "LAK": 0.699}}, "added_resistance": {"fOhm_m2": {"r²SCAN": 0.064, "PBEsol": 0.064, "LAK": 0.066}, "as_percent_of_the_clean": {"r²SCAN": 9.3, "PBEsol": 9.2, "LAK": 9.4}, "agreement": "Every method has the resistance rise.", "fOhm_m2_on_every_other_k_point": {"r²SCAN": 0.064, "PBEsol": 0.064, "LAK": 0.066}}, "the_boundary": {"about": "In r²SCAN, against the perfect crystal with as many atoms. An atom is disturbed if its dozen or so nearest neighbours lie, as a root mean square, over 0.26 Å from their places on either side. Those counts, the distances and the holes are of the host's atoms alone. A guest's neighbours reach to 1.25 times its shortest bond to another element, allowing for the atoms' sizes.", "guests": [{"height_over_the_boundary's_plane_A": 2.9, "neighbours_A": [["Ru", 1.98], ["Ru", 1.99], ["Ru", 2.03], ["Ru", 2.09], ["Ru", 2.12], ["Ru", 2.14]], "Voronoi_volume_A3": 8.8, "Bader_charge_e": -1.06}], "the_guest_in_the_bulk": {"sort": "an added atom", "neighbours_A": [["Ru", 1.88], ["Ru", 1.91], ["Ru", 1.91], ["Ru", 1.91]], "Voronoi_volume_A3": 9.9, "Bader_charge_e": -0.98}, "farthest_that_a_host_atom_moved_A": 0.23, "with_the_guests": {"repeat's_area_A2": 124.5, "excess_volume_A3_per_A2": 0.33, "disturbed_atoms_per_nm2": 34.5, "thickness_of_their_layer_A": 5.4, "change_in_pairs_within_3.24_A_per_nm2": {"Ru–Ru": -14.5}, "shortest_distances_A": {"Ru–Ru": {"here": 2.34, "in_the_bulk": 2.64}}, "roomiest_hole's_distance_to_its_atoms_A": {"here": 2.23, "in_the_bulk": 1.89}}, "clean": {"repeat's_area_A2": 124.5, "excess_volume_A3_per_A2": 0.28, "disturbed_atoms_per_nm2": 32.9, "thickness_of_their_layer_A": 5.3, "change_in_pairs_within_3.24_A_per_nm2": {"Ru–Ru": -15.3}, "shortest_distances_A": {"Ru–Ru": {"here": 2.32, "in_the_bulk": 2.64}}, "roomiest_hole's_distance_to_its_atoms_A": {"here": 2.22, "in_the_bulk": 1.89}}}, "structure": {"repeat_in_the_plane_A": [[10.6408, 0.0, 0.0], [1.3638, 11.6981, 0.0]], "lower_crystal": {"fills_the_heights_below_A": 0.0, "vectors_A": [[-10.6408, 0.0, 0.0], [-1.3638, -11.6981, 0.0], [2.4041, -1.2175, 0.2169]], "atoms_A": [["Ru", 1.792, 7.584, -2.567], ["Ru", 1.282, 7.027, -0.036]]}, "atoms_between_A": [["Ru", 10.721, 4.665, 0.043], ["Ru", 3.682, 5.82, 0.178], ["Ru", 2.487, 3.448, 0.228], ["Ru", 6.097, 4.586, 0.383], ["Ru", 4.889, 2.228, 0.468], ["Ru", 8.491, 3.369, 0.628], ["Ru", 7.293, 1.016, 0.7], ["Ru", 10.873, 2.148, 0.829], ["Ru", 11.053, 11.497, 0.895], ["Ru", 2.667, 0.934, 1.062], ["Ru", 2.843, 10.294, 1.142], ["Ru", 6.419, 11.422, 1.272], ["Ru", 5.229, 9.064, 1.337], ["Ru", 8.84, 10.202, 1.478], ["Ru", 7.624, 7.859, 1.578], ["Ru", 11.242, 9.009, 1.682], ["Ru", 10.037, 6.627, 1.77], ["Ru", 3.012, 7.769, 1.888], ["Ru", 1.805, 5.427, 1.98], ["Ru", 4.216, 4.186, 2.129], ["Ru", 5.403, 6.553, 2.147], ["Ru", 7.786, 5.328, 2.337], ["Ru", 6.606, 2.956, 2.44], ["Ru", 10.22, 4.104, 2.575], ["Ru", 9.017, 1.74, 2.65], ["Ru", 1.957, 2.907, 2.751], ["Ru", 0.763, 0.549, 2.835], ["Ru", 4.422, 1.659, 3.039], ["Ru", 4.558, 11.032, 3.12], ["Ru", 6.953, 9.811, 3.306], ["Ru", 6.775, 0.465, 3.312], ["Ru", 10.555, 10.893, 3.446], ["Ru", 9.351, 8.587, 3.495], ["Ru", 1.135, 7.403, 3.629], ["Ru", 2.329, 9.728, 3.76], ["Ru", 4.702, 8.519, 3.866], ["Ru", 3.503, 6.194, 3.97], ["Ru", 7.146, 7.246, 4.115], ["Ru", 5.939, 4.905, 4.174], ["Ru", 9.49, 6.145, 4.251], ["Ru", 8.319, 3.73, 4.343], ["Ru", 3.636, 3.724, 4.526], ["Ru", 1.328, 4.855, 4.531], ["Ru", 10.743, 2.549, 4.673], ["Ru", 2.469, 1.263, 4.688], ["Ru", 6.138, 2.391, 5.018], ["Ru", 8.552, 1.076, 5.133], ["Ru", 4.846, 0.116, 5.219], ["Ru", 8.661, 10.491, 5.302], ["Ru", 0.267, 0.055, 5.359], ["Ru", 11.051, 9.42, 5.588], ["Ru", 6.385, 9.199, 5.703], ["Ru", 4.006, 10.404, 5.713], ["Ru", 2.927, 8.063, 5.809], ["Ru", 5.249, 6.855, 5.819], ["Ru", 11.277, 6.952, 6.006], ["Ru", 8.949, 7.982, 6.057], ["Ru", 10.013, 4.6, 6.129], ["Ru", 7.373, 5.231, 6.384], ["Ru", 3.984, 2.558, 6.525], ["Ru", 3.144, 5.395, 6.562], ["Ru", 8.427, 2.797, 6.793], ["Ru", 1.472, 3.347, 6.903], ["Ru", 2.198, 0.779, 7.096], ["Ru", 6.763, 0.493, 7.125], ["Ru", 1.901, 10.349, 7.53], ["Ru", 7.029, 7.552, 7.567], ["Ru", 6.153, 3.099, 7.653], ["Ru", 10.465, 1.19, 7.817], ["Ru", 6.449, 10.242, 7.881], ["Ru", 4.479, 8.271, 7.961], ["Ru", 0.949, 5.742, 7.994], ["Ru", 5.367, 5.689, 8.098], ["Ru", 10.756, 8.455, 8.125], ["Ru", 4.501, 0.973, 8.353], ["Ru", 10.035, 3.874, 8.473], ["Ru", 10.119, 10.951, 8.547], ["Ru", 9.111, 6.427, 8.651], ["Ru", 3.681, 3.671, 8.738], ["Ru", 4.098, 10.691, 8.896], ["Ru", 7.967, 1.666, 9.032], ["Ru", 3.119, 6.24, 9.149], ["Ru", 8.409, 9.003, 9.212], ["Ru", 1.99, 1.684, 9.415], ["Ru", 7.229, 4.646, 9.423], ["Ru", 2.391, 8.746, 9.558], ["Ru", 7.731, 11.543, 9.694], ["O", 8.71, 3.329, 9.843], ["Ru", 1.447, 4.163, 9.929], ["Ru", 1.653, 11.357, 9.943], ["Ru", 6.599, 7.043, 10.002], ["Ru", 5.579, 2.472, 10.153], ["Ru", 11.257, 6.818, 10.243], ["Ru", 5.952, 9.578, 10.369], ["Ru", 10.344, 2.107, 10.472], ["Ru", 4.947, 5.043, 10.598], ["Ru", 10.618, 9.362, 10.61], ["Ru", 3.894, 0.466, 10.803], ["Ru", 9.596, 4.942, 10.889], ["Ru", 4.266, 7.645, 11.005], ["Ru", 8.558, 0.175, 11.093], ["Ru", 8.879, 7.378, 11.246], ["Ru", 3.261, 3.042, 11.277], ["Ru", 3.549, 10.186, 11.413], ["Ru", 7.765, 2.774, 11.625], ["Ru", 2.531, 5.651, 11.689], ["Ru", 8.174, 9.944, 11.723], ["Ru", 1.518, 1.047, 11.913], ["Ru", 7.153, 5.411, 11.98], ["Ru", 1.834, 8.216, 12.087], ["Ru", 6.136, 0.834, 12.161], ["Ru", 0.802, 3.642, 12.351], ["Ru", 6.465, 7.989, 12.404], ["Ru", 11.801, 10.769, 12.535], ["Ru", 5.467, 3.407, 12.637], ["Ru", 10.761, 6.236, 12.756], ["Ru", 5.777, 10.537, 12.815], ["Ru", 9.735, 1.639, 12.985], ["Ru", 4.749, 5.996, 13.053], ["Ru", 10.07, 8.796, 13.164], ["Ru", 3.732, 1.416, 13.285], ["Ru", 9.048, 4.242, 13.419], ["Ru", 4.065, 8.56, 13.484], ["Ru", 9.38, 11.357, 13.619], ["Ru", 3.037, 4.011, 13.718], ["Ru", 8.361, 6.82, 13.844], ["Ru", 3.381, 11.134, 13.913], ["Ru", 7.326, 2.241, 14.082], ["Ru", 2.347, 6.597, 14.135], ["Ru", 7.668, 9.391, 14.27], ["Ru", 1.325, 2.014, 14.351], ["Ru", 6.64, 4.838, 14.504], ["Ru", 1.654, 9.157, 14.557], ["Ru", 5.617, 0.255, 14.706], ["Ru", 0.636, 4.605, 14.793], ["Ru", 5.949, 7.407, 14.925], ["Ru", 10.247, 0.025, 14.998], ["Ru", 4.925, 2.844, 15.147], ["Ru", 10.584, 7.184, 15.216], ["Ru", 5.266, 9.98, 15.362], ["Ru", 9.56, 2.614, 15.425], ["Ru", 4.234, 5.429, 15.59], ["Ru", 9.898, 9.742, 15.648], ["Ru", 3.207, 0.851, 15.801]], "upper_crystal": {"fills_the_heights_above_A": 15.831, "vectors_A": [[-10.6408, 0.0, 0.0], [-1.3638, -11.6981, 0.0], [-1.0267, -4.5604, 0.2167]], "atoms_A": [["Ru", 3.209, 0.861, 15.795], ["Ru", 2.013, -0.56, 13.917]]}}, "run_times": ["relaxations of the guest in the boundary's holes, on the learned potential PET-MAD (288 atoms): 1,490 s on 32 vCPUs (AMD EPYC).", "r²SCAN relaxation of the boundary with its guest, in our DFT code (288 atoms): 33 s on one H200.", "r²SCAN single points of the grains' perfect crystals, in our DFT code, 2 runs (2 atoms): 10 to 17 s each on one H200.", "r²SCAN relaxation of the clean boundary, in our DFT code (286 atoms): 11 s on one H200.", "relaxations of the guest in the perfect crystal's holes, on the learned potential PET-MAD (145 atoms): 95 s on 16 vCPUs (Intel Xeon).", "r²SCAN relaxation of the guest in the perfect crystal, in our DFT code, 3 runs (144 to 145 atoms): 184 to 344 s each on 16 vCPUs (AMD EPYC).", "r²SCAN single point of the perfect supercell, in our DFT code (144 atoms): 56 s on 16 vCPUs (AMD EPYC).", "r²SCAN single point of the guest in the perfect crystal, in our DFT code (145 atoms): 90 s on one H200.", "r²SCAN single point of the perfect supercell, in our DFT code (144 atoms): 72 s on one H200.", "PBEsol relaxation of the bulk, in our DFT code (2 atoms): 8 s on 16 vCPUs (AMD EPYC).", "PBEsol single point of the guest in the perfect crystal, in our DFT code (145 atoms): 56 s on one H200.", "PBEsol single point of the perfect supercell, in our DFT code (144 atoms): 40 s on one H200.", "RPBE relaxation of the bulk, in our DFT code (2 atoms): 9 s on 16 vCPUs (AMD EPYC).", "RPBE single point of the guest in the perfect crystal, in our DFT code (145 atoms): 57 s on one H200.", "RPBE single point of the perfect supercell, in our DFT code (144 atoms): 44 s on one H200.", "r²SCAN single point of the bicrystal with its guests, in our DFT code (288 atoms): 128 s on one H200.", "PBEsol single point of the bicrystal with its guests, in our DFT code (288 atoms): 58 s on one H200.", "PBEsol single points of the grains' perfect crystals, in our DFT code (2 atoms): 16 s on one H200.", "RPBE single point of the bicrystal with its guests, in our DFT code (288 atoms): 57 s on one H200.", "RPBE single points of the grains' perfect crystals, in our DFT code (2 atoms): 11 s on one H200.", "r²SCAN single point of the bicrystal, in our DFT code (286 atoms): 116 s on one H200.", "PBEsol single point of the bicrystal, in our DFT code (286 atoms): 81 s on one H200.", "RPBE single point of the bicrystal, in our DFT code (286 atoms): 64 s on one H200.", "r²SCAN transmission in our DFT code, 2 runs (419 to 420 atoms): 437 to 460 s each on one H200.", "PBEsol transmission in our DFT code, 2 runs (419 to 420 atoms): 385 to 388 s each on one H200.", "LAK transmission in our DFT code (420 atoms): 912 s on one H100.", "LAK transmission in our DFT code (419 atoms): 487 s on one H200.", "r²SCAN relaxation of the boundary with its guests taken out again, in our DFT code (286 atoms): 23 s on one H200."]}